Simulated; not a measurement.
{"title": "Co-reactant's ligand exchange, on hydroxylated α-Al₂O₃(0001), with 15.3 bridging OH per nm²: first Si(OEt)₄ binds at O–H and loses OEt as EtOH; and in this step H₂O replaces the grafted group's OEt with OH, releasing EtOH", "sort": "co-reactant's ligand exchange", "process": "Steps of this sort occur in a co-reactant's half-cycle of atomic layer deposition. These molecules and this surface are one of many combinations that were calculated for comparison, and need not be a working process.", "equation": "O–Si(OEt)₃* + H₂O → O–Si(OH)(OEt)₂* + EtOH", "notation": "A star marks what is bound to the surface. The atoms before a grafted atom count the surface's hydrogens that its ligands have taken, and it may be bonded to more. OEt is ethoxo.", "surface": "hydroxylated α-Al₂O₃(0001), with 15.3 bridging OH per nm², carrying the product of O–H* + Si(OEt)₄ → O–Si(OEt)₃* + EtOH. Its Si atom is bonded to one O of the face's own", "molecules": ["Si(OEt)₄, tetraethoxysilane (TEOS)", "H₂O, water", "EtOH, ethanol"], "series": [{"series": "on several surfaces: first Si(OEt)₄ binds at X–H and loses OEt as EtOH; and in this step H₂O replaces the grafted group's OEt with OH, releasing EtOH", "what_changes": "the surface", "here": "hydroxylated α-Al₂O₃(0001), with 15.3 bridging OH per nm²"}, {"series": "on hydroxylated α-Al₂O₃(0001), with 15.3 bridging OH per nm²: first SiL₄ binds at O–H and loses L as HL; and in this step H₂O replaces the grafted group's L with OH, releasing HL", "what_changes": "the ligand L", "here": "OEt"}], "method": {"slab": "The slab was cut from the bulk crystal, with 4 Al–O₃–Al layers, of which the lowest is held. Each outer Al was replaced by three H. Its back is bare and relaxed. The cell has r²SCAN+rVV10's own lattice constants. For this record DFT relaxed all but the 35 held atoms of the slab's 178 (Al₄₉SiC₆H₃₅O₈₇), in a periodic cell of 12.58 by 12.58 Å at 120° (1.37 nm²) that is 25 Å high. Any DFT that went into making the slab beforehand, as for its lattice constants, was done in our DFT code, another plane-wave PAW code.", "dft": "Plane-wave PAW DFT in VASP 6.6.1, with a cutoff of 500 eV, the Γ point alone, Gaussian smearing of 0.01 eV and a dipole correction. Each gas is one molecule in a box, at the same cutoff. The PAW datasets are VASP's Al, C_GW_new, H_GW, O_GW_new and Si, whose projectors are applied in real space on slabs. Structures were converged on r²SCAN+rVV10's own forces, to 0.03 eV/Å unless a doubt says otherwise, by our optimiser, in which a learned potential only chooses the next point. Each energy is then a single point from a fresh start, with its total moment held at a whole number. Where a closed shell on a slab had orbitals that polarise easily, or a narrow gap, a start with opposed moments was tried too, and a triplet if that won, if the gap was narrow or, in r²SCAN+rVV10, if one atom had filled and empty levels close together. A molecule with a small gap was tried at other total moments. Other methods began from r²SCAN+rVV10's moments, and on a slab kept an open shell's total. The lowest state is given, and that search can miss a lower one. The values in HSE06-D3(BJ), rev-vdW-DF2 and RPBE are such single points on r²SCAN+rVV10's structures, and not those methods' own minima or saddles. RPBE has no dispersion term, so can put a state that dispersion binds, as it does a large adsorbed molecule, far too high. Short launches in RPBE start each run, seed its spins, and print the charges of r²SCAN+rVV10's orbitals, which they then hold still. Their energies and forces, of which VASP can warn, aren't used.", "search": "Paths were searched with the potential PET-MAD (PET-MAD-S 1.6, learned from r²SCAN without spin), with D3(BJ) added. From 9 choices of reacting atoms it relaxed 224 poses with the bonds half made, tried to climb from 32 of them to saddles, and drove the bonds from 20 other starts, and found 44 paths, repeats included. The choices were of these sorts: at the grafted Si, with the molecule's hydrogen going straight to the OEt; at the grafted Si, with the molecule's proton passed on by an OH bonded to two Al. A second learned potential made 165 further searches for saddles and relaxed 200 poses of the adsorbed gas. The path that is given began as the second potential's proposal. 10 of the lowest paths were then tried in DFT. The record gives one that runs downhill from the gas if there is one, and otherwise the lowest, preferring those without side reactions. Each saddle has a negative curvature in DFT, and was followed down on both sides. A lower path, or another reaction altogether, may exist. Any barrier between the gas and the path's start wasn't searched for in DFT.", "zero_point_terms": "They are harmonic, from the vibrations of 19 atoms at and around the reacting bonds, with all the others held. Each is for r²SCAN+rVV10's own states, and needn't suit a method whose value is between others. DFT's are from central differences of 0.03 Å, which soften the turning of an X–H, so that a free H₂'s or HF's reads up to about 200i cm⁻¹. "}, "known_errors": ["This sort of step missed our check against measurements. Against 4 measured apparent activation energies, of silanes with silica's OH and of water with Al–CH₃, with zero-point terms added, r²SCAN+rVV10 was off by 0.27 eV on average (31% of their mean size), and too low in 2. On the same structures the error was 0.26 eV (30%) in HSE06-D3(BJ), 0.28 eV (33%) in rev-vdW-DF2, 0.48 eV (56%) in RPBE. Of 5 differences over 0.3 eV between those cases, r²SCAN+rVV10 had the right sign in 3, and was off by 0.45 eV (55%) on average. One reference was measured in supercritical CO₂, and one is our slope through two measured rates. No barrier of a metal precursor, or on a nitride, was checked. As a rough test of energies, one molecule's ligand exchanges in r²SCAN+rVV10 released this share of a whole cycle's measured heat, which includes the film's condensation: 72% for Al₂O₃. These checks, and any counts of repeated searches, are from calculations in our DFT code, another code. On our DFT code's structures for 81 cases, VASP's barriers and energies differed from that code's by a mean 0.016 eV in r²SCAN+rVV10 (1.4% of their mean size), by 0.009 eV or less in HSE06-D3(BJ) and RPBE (under 1%), and by 0.031 eV in rev-vdW-DF2 (3%). In the 38 quickest of 64 cases that were repeated whole, r²SCAN+rVV10's values differed by a median 0.013 eV (1%). But three of those searches ended with another path or site, and had values up to fourfold, or 1.5 eV, apart.", "In 97 random steps of this kind, searched with one potential, a second search with twice the tries found a path more than 0.1 eV lower, or one with no barrier, in 16, where barriers averaged 0.9 eV. Three slower ones hadn't ended, and neither search can find a mechanism that wasn't among its routes.", "In our DFT code, a finer k-mesh moved barriers and reaction energies by under 0.01 eV on average (under 1%), and by 0.17 eV at most.", "Energies are electronic ones, extrapolated to no smearing, with no zero-point, thermal or entropy terms and no spin–orbit coupling. They hold for this slab and coverage, and the slab's size wasn't varied for this case."], "reacting_bonds": {"site_and_mechanism": "at the grafted Si, with the molecule's proton passed on by an OH bonded to two Al", "bonds_to_form": ["Si154–O179", "H180–O124", "H143–O165"], "bonds_to_break": ["O179–H180", "O124–H143", "Si154–O165"]}, "outcome": "One saddle was found on the path.", "values": [{"quantity": "barrier", "definition": "The energy of the saddle less that of the path's start.", "eV": {"r²SCAN+rVV10": 1.55, "HSE06-D3(BJ)": 1.6, "rev-vdW-DF2": 1.54, "RPBE": 1.9}, "agreement": "The slab's 3 methods with dispersion span 0.06 eV, or 4% of r²SCAN+rVV10's value.", "zero_point_term_to_add_eV": {"r²SCAN+rVV10": -0.01}}, {"quantity": "saddle's energy from the gas", "definition": "The energy of the saddle less that of the reactants apart. It's negative where the saddle lies below the gas's level.", "eV": {"r²SCAN+rVV10": 0.88, "HSE06-D3(BJ)": 1.01, "rev-vdW-DF2": 0.95, "RPBE": 1.74}, "agreement": "The slab's 3 methods with dispersion agree on the sign, and span 0.13 eV, or 15% of r²SCAN+rVV10's value. RPBE, without dispersion, has the same sign as r²SCAN+rVV10.", "zero_point_term_to_add_eV": {"r²SCAN+rVV10": 0.09}}, {"quantity": "reverse barrier", "definition": "The energy of the saddle less that of the path's end.", "eV": {"r²SCAN+rVV10": 1.44, "HSE06-D3(BJ)": 1.47, "rev-vdW-DF2": 1.43, "RPBE": 1.82}, "agreement": "The slab's 3 methods with dispersion span 0.04 eV, or 3% of r²SCAN+rVV10's value.", "zero_point_term_to_add_eV": {"r²SCAN+rVV10": -0.03}}, {"quantity": "adsorption energy", "definition": "The energy of the path's start less that of the reactants apart. It's negative where the gas binds, before it reacts. Only places near the reacting sites were searched.", "eV": {"r²SCAN+rVV10": -0.66, "HSE06-D3(BJ)": -0.59, "rev-vdW-DF2": -0.59, "RPBE": -0.16}, "agreement": "The slab's 3 methods with dispersion agree on the sign, and span 0.07 eV, or 11% of r²SCAN+rVV10's value. RPBE, without dispersion, has the same sign as r²SCAN+rVV10.", "zero_point_term_to_add_eV": {"r²SCAN+rVV10": 0.1}}, {"quantity": "reaction energy", "definition": "The energy of the products apart less that of the reactants apart. It's negative where the step releases energy. The surface after was relaxed from this path's end, and may not be in its lowest form.", "eV": {"r²SCAN+rVV10": 0.07, "HSE06-D3(BJ)": 0.08, "rev-vdW-DF2": 0.07, "RPBE": -0.37}, "agreement": "The slab's 3 methods with dispersion agree on the sign, and span 0.01 eV. RPBE, without dispersion, has the opposite sign to r²SCAN+rVV10.", "zero_point_term_to_add_eV": {"r²SCAN+rVV10": 0.07}}, {"quantity": "reaction energy before anything leaves", "definition": "The energy of the path's end less that of the reactants apart.", "eV": {"r²SCAN+rVV10": -0.55, "HSE06-D3(BJ)": -0.47, "rev-vdW-DF2": -0.48, "RPBE": -0.08}, "agreement": "The slab's 3 methods with dispersion agree on the sign, and span 0.08 eV, or 15% of r²SCAN+rVV10's value. RPBE, without dispersion, has the same sign as r²SCAN+rVV10.", "zero_point_term_to_add_eV": {"r²SCAN+rVV10": 0.12}}, {"quantity": "desorption energy of what leaves", "definition": "The energy of the products apart less that of the path's end. It includes the surface's relaxation afterwards, and no barrier to it was searched for.", "eV": {"r²SCAN+rVV10": 0.62, "HSE06-D3(BJ)": 0.55, "rev-vdW-DF2": 0.55, "RPBE": -0.29}, "agreement": "The slab's 3 methods with dispersion agree on the sign, and span 0.07 eV, or 11% of r²SCAN+rVV10's value. RPBE, without dispersion, has the opposite sign to r²SCAN+rVV10.", "zero_point_term_to_add_eV": {"r²SCAN+rVV10": -0.06}}], "rate_constants": {"about": "log₁₀ of rates in s⁻¹ over one saddle at one site, by harmonic transition-state theory. Each takes its method's energies, and r²SCAN+rVV10's quantum vibrations of the atoms that the zero-point terms cover, with those under 50 cm⁻¹ raised to that. The spread is that of the methods with dispersion. It isn't the whole error, since tunnelling, other paths, anharmonic motion and the other atoms' entropy are left out. None is given where a barrier is too low for the theory, or from a molecule that the method binds by under 3kT. They haven't been checked against measurements, and aren't rates of growth or etching.", "tables": [{"of": "From the gas over the saddle. It's for a free site and an ideal gas at 1 Torr, and holds while adsorbed molecules mostly desorb again. None is given where they would mostly fill the site.", "rates": [{"celsius": 100, "log10_per_second": {"r²SCAN+rVV10": -11.7, "HSE06-D3(BJ)": -13.4, "rev-vdW-DF2": -12.6, "RPBE": -23.2}, "spread_in_decades": 1.7}, {"celsius": 200, "log10_per_second": {"r²SCAN+rVV10": -9.1, "HSE06-D3(BJ)": -10.4, "rev-vdW-DF2": -9.8, "RPBE": -18.1}, "spread_in_decades": 1.3}, {"celsius": 300, "log10_per_second": {"r²SCAN+rVV10": -7.3, "HSE06-D3(BJ)": -8.4, "rev-vdW-DF2": -7.9, "RPBE": -14.8}, "spread_in_decades": 1.1}, {"celsius": 400, "log10_per_second": {"r²SCAN+rVV10": -6.1, "HSE06-D3(BJ)": -7.0, "rev-vdW-DF2": -6.6, "RPBE": -12.5}, "spread_in_decades": 0.9}]}, {"of": "From the path's start over the saddle. The molecule can desorb instead, so this doesn't rank gases by how readily they react.", "rates": [{"celsius": 100, "log10_per_second": {"r²SCAN+rVV10": -9.5, "HSE06-D3(BJ)": -10.2, "rev-vdW-DF2": -9.4, "RPBE": null}, "spread_in_decades": 0.8}, {"celsius": 200, "log10_per_second": {"r²SCAN+rVV10": -5.2, "HSE06-D3(BJ)": -5.7, "rev-vdW-DF2": -5.1, "RPBE": null}, "spread_in_decades": 0.6}, {"celsius": 300, "log10_per_second": {"r²SCAN+rVV10": -2.4, "HSE06-D3(BJ)": -2.8, "rev-vdW-DF2": -2.3, "RPBE": null}, "spread_in_decades": 0.5}, {"celsius": 400, "log10_per_second": {"r²SCAN+rVV10": -0.4, "HSE06-D3(BJ)": -0.8, "rev-vdW-DF2": -0.4, "RPBE": null}, "spread_in_decades": 0.4}]}, {"of": "Backwards from the path's end over the saddle. The molecule can desorb instead, so this doesn't rank gases by how readily they react.", "rates": [{"celsius": 100, "log10_per_second": {"r²SCAN+rVV10": -7.3, "HSE06-D3(BJ)": -7.8, "rev-vdW-DF2": -7.2, "RPBE": null}, "spread_in_decades": 0.6}, {"celsius": 200, "log10_per_second": {"r²SCAN+rVV10": -3.2, "HSE06-D3(BJ)": -3.6, "rev-vdW-DF2": -3.2, "RPBE": null}, "spread_in_decades": 0.4}, {"celsius": 300, "log10_per_second": {"r²SCAN+rVV10": -0.6, "HSE06-D3(BJ)": -0.9, "rev-vdW-DF2": -0.5, "RPBE": null}, "spread_in_decades": 0.4}, {"celsius": 400, "log10_per_second": {"r²SCAN+rVV10": 1.2, "HSE06-D3(BJ)": 1.0, "rev-vdW-DF2": 1.3, "RPBE": null}, "spread_in_decades": 0.3}]}]}, "notes": ["A separate search over sites and conformers found no product of this equation alone that lies more than 0.05 eV below this path's.", "HSE06-D3(BJ)'s exact exchange is on VASP's coarser grid (PRECFOCK = Fast). "], "states": {"about": "All of these are r²SCAN+rVV10's, unless a key names another method. An atom's number is its place in the cell, and a bonded neighbour is any atom within about 1.3 times the sum of the covalent radii, which at a saddle can be a mere contact. Energies count from the surface before the step, with any arriving gas far away. An imaginary wavenumber is from DFT's curvature along a direction that the optimiser's model gave, so its size is roughly a lower limit. Stiff vibrations are the harmonic ones above 1300 cm⁻¹, of the atoms around the reacting bonds alone. A slab's gap and edges are those of the whole thin slab at its k-points, surface states and underside included, so they aren't the material's own. Where a molecule has no bound empty level, its LUMO is a state of its box. The dipole is the whole cell's, and is positive where its positive end is on top. Bader's charges are from VASP's smooth valence density, in basins that critic2 found, and in tests lay up to 0.23 e from those of our DFT code (about 6% of Si's, and 10% of H's). ", "in_order": [{"state": "the surface before the step", "is": "a minimum", "lengths_Å": {"H143–O165": 1.98, "O124–H143": 0.96, "Si154–O165": 1.64}, "bonded_neighbours_Å": {"O124": "H143 0.96, Al110 1.81, Al103 1.88", "H143": "O124 0.96", "Si154": "O114 1.61, O165 1.64, O173 1.65, O157 1.65", "O165": "C164 1.43, Si154 1.64"}, "bader_charges_e": {"O124": -1.5, "H143": 0.67, "Si154": 3.22, "O165": -1.39}, "gap_eV": {"r²SCAN+rVV10": 4.88, "HSE06-D3(BJ)": 5.47}, "band_edges_from_the_vacuum_eV": {"r²SCAN+rVV10": {"highest_filled": -5.3, "lowest_empty": -0.42}, "HSE06-D3(BJ)": {"highest_filled": -6.05, "lowest_empty": -0.58}}, "dipole_e_Å": 1.05}, {"state": "the arriving gas", "is": "a molecule of H₂O", "lengths_Å": {"O179–H180": 0.96}, "stiff_vibrations_per_cm": [1629, 3778, 3882], "bonded_neighbours_Å": {"O179": "H180 0.96, H181 0.96", "H180": "O179 0.96"}, "bader_charges_e": {"O179": -1.25, "H180": 0.62}, "homo_lumo_gap_eV": {"r²SCAN+rVV10": 7.19, "HSE06-D3(BJ)": 7.95}}, {"state": "the path's start", "is": "a minimum", "energy_eV": -0.66, "lengths_Å": {"Si154–O179": 4.6, "H180–O124": 2.74, "H143–O165": 1.96, "O179–H180": 0.98, "O124–H143": 0.96, "Si154–O165": 1.65}, "bonded_neighbours_Å": {"O124": "H143 0.96, Al110 1.82, Al103 1.89", "H143": "O124 0.96", "Si154": "O114 1.61, O173 1.64, O157 1.64, O165 1.65", "O165": "C164 1.44, Si154 1.65", "O179": "H181 0.97, H180 0.98", "H180": "O179 0.98"}, "bader_charges_e": {"O124": -1.5, "H143": 0.66, "Si154": 3.22, "O165": -1.39, "O179": -1.32, "H180": 0.66, "sum over the atoms from the gas": -0.03}, "gap_eV": {"r²SCAN+rVV10": 5.08, "HSE06-D3(BJ)": 5.7}, "dipole_e_Å": 0.81}, {"state": "the saddle", "is": "a saddle", "energy_eV": 0.88, "lengths_Å": {"Si154–O179": 1.85, "H180–O124": 1.02, "H143–O165": 2.41, "O179–H180": 1.59, "O124–H143": 0.98, "Si154–O165": 1.7}, "angles_deg": {"H180–O179–Si154": 101, "O165–Si154–O179": 81, "O179–H180–O124": 145, "H143–O124–H180": 102, "O124–H143–O165": 122, "Si154–O165–H143": 91}, "bonded_neighbours_Å": {"O124": "H143 0.98, H180 1.02, Al110 1.94, Al103 2.08", "H143": "O124 0.98", "Si154": "O114 1.68, O157 1.69, O165 1.70, O173 1.74, O179 1.85", "O165": "C164 1.42, Si154 1.70", "O179": "H181 0.96, Si154 1.85", "H180": "O124 1.02"}, "bader_charges_e": {"O124": -1.44, "H143": 0.68, "Si154": 3.23, "O165": -1.38, "O179": -1.4, "H180": 0.71}, "gap_eV": {"r²SCAN+rVV10": 5.04, "HSE06-D3(BJ)": 5.77}, "dipole_e_Å": 0.64}, {"state": "the path's end", "is": "a minimum", "energy_eV": -0.55, "lengths_Å": {"Si154–O179": 1.62, "H180–O124": 0.98, "H143–O165": 1.0, "O179–H180": 2.97, "O124–H143": 1.7, "Si154–O165": 3.61}, "bonded_neighbours_Å": {"O124": "H180 0.98, Al110 1.83, Al103 1.93", "H143": "O165 1.00", "Si154": "O114 1.62, O179 1.62, O173 1.64, O157 1.65", "O165": "H143 1.00, C164 1.44", "O179": "H181 0.99, Si154 1.62", "H180": "O124 0.98"}, "bader_charges_e": {"O124": -1.5, "H143": 0.68, "Si154": 3.21, "O165": -1.24, "O179": -1.52, "H180": 0.68}, "gap_eV": {"r²SCAN+rVV10": 5.01, "HSE06-D3(BJ)": 5.62}, "dipole_e_Å": 0.85}, {"state": "the surface after the step", "is": "a minimum", "lengths_Å": {"Si154–O179": 1.62, "H180–O124": 0.98, "O179–H180": 2.82}, "stiff_vibrations_per_cm": [3256, 3553], "bonded_neighbours_Å": {"O124": "H180 0.98, Al110 1.84, Al103 1.92", "Si154": "O114 1.61, O179 1.62, O173 1.64, O157 1.66", "O179": "H181 0.99, Si154 1.62", "H180": "O124 0.98"}, "bader_charges_e": {"O124": -1.51, "Si154": 3.21, "O179": -1.51, "H180": 0.68}, "gap_eV": {"r²SCAN+rVV10": 5.01, "HSE06-D3(BJ)": 5.63}, "band_edges_from_the_vacuum_eV": {"r²SCAN+rVV10": {"highest_filled": -5.56, "lowest_empty": -0.55}, "HSE06-D3(BJ)": {"highest_filled": -6.33, "lowest_empty": -0.7}}, "dipole_e_Å": 0.85}, {"state": "the leaving gas", "is": "a molecule of C₂H₆O", "lengths_Å": {"H143–O165": 0.96}, "bonded_neighbours_Å": {"H143": "O165 0.96", "O165": "H143 0.96, C164 1.43"}, "bader_charges_e": {"H143": 0.61, "O165": -1.18}, "homo_lumo_gap_eV": {"r²SCAN+rVV10": 6.29, "HSE06-D3(BJ)": 6.94}}]}, "structures": {"about": "Positions in Å of the reacting groups and the atoms that hold them, with the vacuum along +z. The slab is periodic in its plane, so two bonded atoms may be printed a cell apart. The minima and saddles are r²SCAN+rVV10's.", "the path's start": "Al103 5.39 8.31 11.38; Al110 2.69 7.80 11.70; O114 1.63 6.71 12.76; O124 4.24 7.34 12.53; H143 4.22 7.57 13.46; Si154 1.60 6.74 14.37; O157 1.19 5.28 15.01; C163 3.97 9.25 15.87; C164 3.21 7.99 16.19; O165 3.05 7.20 14.99; H166 4.98 9.00 15.53; H167 3.46 9.82 15.09; H168 4.07 9.88 16.76; H169 3.75 7.38 16.92; H170 2.22 8.23 16.60; O173 0.48 7.80 14.93; O179 6.15 6.61 15.09; H180 6.36 7.07 14.25; H181 5.20 6.44 15.03", "the saddle": "Al103 5.46 8.34 11.32; Al110 2.63 7.80 11.70; O114 1.72 6.70 12.82; O124 4.23 7.48 12.75; H143 4.14 8.18 13.42; Si154 1.77 6.74 14.49; O157 1.06 5.37 15.16; C163 3.35 10.19 15.79; C164 2.17 9.25 15.71; O165 2.63 7.98 15.29; H166 4.11 9.82 16.49; H167 3.82 10.31 14.80; H168 3.04 11.18 16.14; H169 1.68 9.16 16.69; H170 1.43 9.63 15.01; O173 0.26 7.58 14.62; O179 3.44 5.94 14.56; H180 4.15 6.63 13.32; H181 3.91 6.24 15.34", "the path's end": "Al103 5.41 8.31 11.38; Al110 2.69 7.77 11.73; O114 1.60 6.68 12.79; O124 4.25 7.39 12.62; H143 4.53 8.11 14.13; Si154 1.53 6.65 14.40; O157 0.56 5.40 14.88; C163 4.70 10.66 15.76; C164 3.87 9.41 15.53; O165 4.67 8.30 15.10; H166 5.53 10.45 16.44; H167 5.11 11.04 14.82; H168 4.08 11.44 16.20; H169 3.40 9.11 16.48; H170 3.06 9.59 14.81; O173 0.82 8.05 14.89; O179 2.90 6.33 15.20; H180 4.47 6.44 12.68; H181 3.63 7.00 15.24"}, "run_times": ["search for the lowest product with the learned potential PET-MAD and D3(BJ), 2 runs (181 to 187 atoms): 596 to 1,172 s each on 16 vCPUs (AMD EPYC).", "first guesses at the step's saddles with the learned potential PET-MAD and D3(BJ), 2 runs (181 to 187 atoms): 546 to 1,242 s each on 16 vCPUs (AMD EPYC).", "relaxations with a learned potential, and not DFT, 3 runs (172 to 181 atoms): 49 to 68 s each on one shared H100.", "checks of the proposed structures with the learned potential PET-MAD and D3(BJ), 3 runs (181 to 187 atoms): 69 to 438 s each on 8 vCPUs (AMD EPYC, Intel Xeon).", "r²SCAN+rVV10 relaxation in VASP, with the learned potential PET-MAD choosing the steps, 17 runs (154 to 181 atoms): 485 to 1,198 s each on 32 vCPUs (AMD EPYC, Intel Xeon).", "r²SCAN+rVV10 single point in VASP, after a rough start in RPBE, 20 runs (154 to 181 atoms): 284 to 655 s each on 32 vCPUs (AMD EPYC, Intel Xeon).", "r²SCAN+rVV10 relaxation of a molecule in VASP, with the learned potential PET-MAD choosing the steps, 4 runs (3 to 33 atoms): 92 to 3,271 s each on 8 vCPUs (AMD EPYC, Intel Xeon).", "r²SCAN+rVV10 single point of a molecule in VASP, after a rough start in RPBE, 4 runs (3 to 33 atoms): 86 to 321 s each on 8 vCPUs (AMD EPYC, Intel Xeon).", "relaxations with the learned potential PET-MAD and D3(BJ), 2 runs (172 to 178 atoms): 313 to 524 s each on 16 vCPUs (AMD EPYC, Intel Xeon).", "search for the step's paths with the learned potential PET-MAD and D3(BJ) (181 atoms): 9,687 s on 16 vCPUs (AMD EPYC).", "searches for saddles and their ends with a learned potential, and not DFT, 3 runs (181 atoms): 38 to 403 s each on one shared H100.", "turning groups about their bonds, with no energies: 4 s on 4 vCPUs (AMD EPYC).", "r²SCAN+rVV10 search for saddles and their ends in VASP, with the learned potential PET-MAD choosing the steps (181 atoms): 15,748 s on 32 vCPUs (Intel Xeon).", "rev-vdW-DF2 single point of a molecule in VASP, after a rough start in RPBE, 2 runs (3 to 9 atoms): 31 to 65 s each on 8 vCPUs (AMD EPYC).", "RPBE single point of a molecule in VASP, after a rough start in RPBE, 2 runs (3 to 9 atoms): 17 to 33 s each on 8 vCPUs (AMD EPYC).", "HSE06-D3(BJ) single point of a molecule in VASP, after a rough start in RPBE, 2 runs (3 to 9 atoms): 25 to 37 s each on 8 vCPUs (AMD EPYC, Intel Xeon).", "rev-vdW-DF2 single point in VASP, after a rough start in RPBE, 5 runs (172 to 181 atoms): 308 to 437 s each on 16 vCPUs (AMD EPYC, Intel Xeon).", "RPBE single point in VASP, after a rough start in RPBE, 5 runs (172 to 181 atoms): 291 to 364 s each on 16 vCPUs (AMD EPYC, Intel Xeon).", "HSE06-D3(BJ) single point in VASP, after a rough start in RPBE, 5 runs (172 to 181 atoms): 512 to 857 s each on 32 vCPUs (AMD EPYC, Intel Xeon).", "r²SCAN+rVV10 force constants by finite differences in VASP, 5 runs (172 to 181 atoms): 8,003 to 39,652 s each on 32 vCPUs (AMD EPYC, Intel Xeon).", "r²SCAN+rVV10 force constants by finite differences in VASP, 2 runs (3 to 9 atoms): 363 to 2,919 s each on 8 vCPUs (AMD EPYC, Intel Xeon)."]}